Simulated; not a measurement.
{"formula": "Zr2CoRu", "space_group": "P4/mmm", "property": "magnetocrystalline anisotropy and orbital moments", "method": {"name": "r²SCAN with spin–orbit coupling, in the projected form, by second variation, summed by tetrahedra", "program": "dft", "known_error": "On 20 ferromagnetic metals in our tests, given their measured structures and orders, it had the measured easy direction for 16 and the anisotropy constant within a factor of two for 10, but another order can reverse its sign. r²SCAN has no unique form for spins that can tilt. On 60 random magnets with small cells, in the DFT code but with smearing, older PAW data and coarser k-meshes, the spin–orbit part in its multicollinear form, which we trust less, differed from the projected form's by a median of 21%, and had the other sign for 6. In the projected form, second variation came within 10% of self-consistent runs for 56 of the 58 of those that had both."}, "notes": ["The anisotropy is for 0 K, and includes the dipolar energy. We haven't tested the orbital moments against measurements.", "The remaining notes are on the crystal's structure and ground state.", "r²SCAN puts the magnetic metals Cr, Fe and Co too low in energy beside many of their compounds, so one that has been made can seem unstable, most of all where that element is among its competing phases.", "r²SCAN can give a metal moments that are too large, or that the real one lacks, and can choose the wrong order."], "values": {"anisotropy_constant_MJ_per_m3": 0.023, "anisotropy_energy_meV_per_magnetic_atom": 0.0098, "easy_axis": "c", "direction_is_clear_of_the_k_point_error": true, "spin_magnetisation_T": 0.19, "orbital_moments_μB": {"spins along c": {"Zr": -0.005, "Co": 0.055, "Ru": -0.001}, "spins along a": {"Zr": -0.006, "Co": 0.053, "Ru": 0.004}}}, "structure": {"cell": {"a": 3.235, "c": 6.475}, "sites": [["Zr", "2g", 0, 0, 0.2465], ["Co", "1c", 0.5, 0.5, 0], ["Ru", "1d", 0.5, 0.5, 0.5]], "relaxed_in": "r²SCAN", "starting_structure": "a calculated one from the Alexandria database"}, "ground_state": {"method": "r²SCAN", "program": "dft", "energy_above_hull_meV_per_atom": 11, "magnetic_order": "ferromagnetic"}, "notes_on_the_results": {"notes": ["Spin–orbit coupling is added to the collinear state by second variation. In r²SCAN the spin moments within atomic spheres are Zr −0.09, Co 1.54, Ru 0.06 μB.", "The easy axis is c. Spins at right angles to it, along a, cost 0.0098 meV per magnetic atom more, so K = 0.0233 MJ/m³, to within about 0.0050 from the k-points and how they are summed.", "In meV per magnetic atom, the energy along a less that along c is made of +0.0190 from spin–orbit coupling in second variation with smearing, +0.0004 from removing the smearing and −0.0095 from the dipolar fields between the atoms (without a sample's shape). Half the change in each element's spin–orbit energy is Zr +0.0097, Co −0.0054, Ru +0.0153. That splits what two elements cause together equally between them, and would add up to the first part if second order were exact.", "Orbital moments are means over a site's atoms, projected on orthogonalised (Löwdin) atomic orbitals, in second variation, and positive where parallel to the atom's spin.", "The anisotropy field 2|K|/M would be 0.304 T and the hardness 0.89, but no field, magnetic hardness or energy product is given as a value where μ₀M is under 0.2 T.", "The dipolar part is summed over the spin density of the run without spin–orbit coupling. It leaves out each atom's field on itself, taking an atom to be all the points that lie nearest to it. With touching spheres as the atoms, it would be −0.0093 meV per magnetic atom, in place of −0.0095.", "In its projected form, r²SCAN sees the spin density only along the direction that is being tested, so a tilt of the spins away from that direction has no exchange field.", "The finest k-mesh has 4,096 points. The directions' energies are summed on it by tetrahedra, which have no smearing but converge more slowly with the k-mesh. The density, the spin and orbital moments and the elements' shares have a Gaussian smearing of 0.1 eV. The PAW data and the cutoff, of 561 eV, are the defaults of the DFT code."]}, "run_times": {"this_property": ["r²SCAN single point (4 atoms, 512 k-points, spin-polarised): 8 s on 4 vCPUs (Intel Xeon).", "NumPy and SciPy, dipolar sum over the spin density: 1 s on 4 vCPUs (Intel Xeon).", "r²SCAN single point with force-theorem magnetic anisotropy, continued from the converged state (4 atoms, 512 k-points, 4,096-point k-mesh for the non-self-consistent bands, spin-polarised): 53 s on 4 vCPUs (Intel Xeon).", "Together these used 4.1 vCPU-minutes."]}}